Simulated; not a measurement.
{"formula": "BaZn2AlSi", "space_group": "Imm2", "property": "optical response and colour of a metal", "method": {"name": "r²SCAN", "program": "dft", "known_error": "In our tests on 21 metals, its reflectance near 633 nm missed the measured one by 4 percentage points in the median, but by 19 to 28 in copper, TiN and AuAl₂, and in an earlier test by 38 in VN."}, "notes": ["The spectrum is that of independent particles, without local fields or spin–orbit coupling. The free electrons' damping isn't calculated, but taken as 0.1 eV. The transitions between bands are smeared by 0.1 eV, and their lifetimes, which would smooth peaks and dips, are left out.", "A reflectance is a flat surface's at normal incidence, and the colour is that of its mirror reflection in daylight. They and ε are means over polarisations. The film is free-standing and has that mean ε, and the sunlight is AM1.5G. The sphere is far smaller than the wavelength, and a value for a range is a mean over photon energy.", "The lowest plasmon is taken as the first energy at which ε₁ rises through zero with an ε₂ under 2, or under 5 if that zero is sharp. The strongest peak of energy loss can lie far higher. Over 8 eV ε₁ often grazes zero, so the plasmon can be many eV wide, and another zero could have counted. Its energy hasn't been tested against measurement."], "values": {"unscreened_plasma_energy_of_free_electrons_eV": 3.92, "least_unscreened_plasma_energy_over_polarisations_eV": 2.06, "polarisation_of_plasmon_and_onset": "along a", "lowest_plasmon_eV": 12.11, "interband_onset_eV": null, "reflectance_percent": {"450 nm": 56, "550 nm": 53, "633 nm": 49, "650 nm": 48}, "permittivity_at_633_nm": {"ε1": 11, "ε2": 21}, "interband_ε2": {"0.5 eV": 43, "0.75 eV": 30, "1 eV": 15, "1.25 eV": 16, "1.5 eV": 16, "2 eV": 21, "3 eV": 19, "5 eV": 6.7}, "colour_CIELAB": {"L*": 78, "a*": -2, "b*": -3, "C*": 4}, "sunlight_absorbed_by_an_opaque_piece_percent": 46, "daylight_through_a_10_nm_film_percent": 18, "width_of_hyperbolic_range_eV": 0.12, "absorption_of_a_small_sphere_in_water_um2_per_um3": {"400 to 700 nm": 11, "700 to 1350 nm": 6.7}, "mean_interband_ε2_from_800_to_2500_nm": 22}, "structure": {"cell": {"a": 4.323, "b": 4.417, "c": 11.137}, "sites": [["Ba", "2a", 0, 0, 0], ["Zn", "2a", 0, 0, 0.3805], ["Zn", "2b", 0, 0.5, 0.7498], ["Al", "2b", 0, 0.5, 0.2502], ["Si", "2a", 0, 0, 0.6171]], "relaxed_in": "r²SCAN", "starting_structure": "a calculated one from the Alexandria database"}, "ground_state": {"method": "r²SCAN", "program": "dft", "energy_above_hull_meV_per_atom": 27, "magnetic_order": "none"}, "notes_on_the_results": {"notes": ["The free electrons' plasma energy is 3.92 eV (4.7 along a, 4.4 along b and 2.1 along c). The plasmon is given for light polarised along a, where the crystal conducts best. That polarisation's ε₁ first rises through zero at 1.22 eV, but with an ε₂ of 12 that is too damped to count as a plasmon. The lowest zero that is sharp, or has little loss, is the plasmon at 12.11 eV.", "Up to 8 eV, the mean ε₂ of the transitions between bands has local peaks of 42 at 0.5 eV and 25 at 2.4 eV. For light polarised along a, the ε₂ of the transitions between bands is already over 1 at 0.3 eV, the lowest energy that is looked at, so no onset is given. A clear window, in which it stays under 1 just above the plasmon, is looked for only where the plasmon lies under 5 eV.", "At 633 nm, depending on the polarisation, it reflects 47% along a, 46% along b and 55% along c, a contrast of 9 points.", "Between 0.5 and 5 eV, a small sphere of it in water absorbs with its most prominent peak at 1.48 eV, where its cross-section for each volume is 8.0 μm² per μm³ and ε is 2.4 + 11i for the polarisation that absorbs most. By 5 eV that cross-section has risen further, to 75. The sphere's plasmon needs ε₁ near −3.5 and a small ε₂.", "From 0.57 eV to 0.69 eV the crystal is hyperbolic: ε₁ is negative for one polarisation and positive for another, and in both larger in size than ε₂. The loss matters least at 0.64 eV, where ε is −46 + 41i along a, −36 + 60i along b and 25 + 23i along c. Its lower end is set by the positive ε₁, and just beyond it ε is 23 + 23i along c. Its upper end is set by the positive ε₁, and just beyond it ε is 25 + 25i along c."]}, "run_times": {"this_property": ["r²SCAN single point with independent-particle optics (5 atoms, 576 k-points, 57 bands, k·p interpolation between the k-points): 51 s on 4 vCPUs (AMD EPYC)."]}}